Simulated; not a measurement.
{"formula": "HoPO4", "space_group": "I4_1/amd", "property": "the electronic and static permittivities, Born charges and optical vibrations at Γ", "method": {"name": "the dielectric response, starting from the crystal as relaxed in HSE06", "program": "our DFT code", "run_in": "HSE06", "as_run": ["Our DFT code calculated the response to a field and the vibrations at Γ by perturbation theory in HSE06, for the relaxed crystal."], "by_quantity": ["birefringence: HSE06, of the electrons alone, at long wavelengths; in size", "refractive index: HSE06, of the electrons alone, at long wavelengths"], "in_general": "Perturbation theory gives the electronic permittivity and, except in most magnets, the Born charges. Where it can't take the ground state's functional, another stands in. Harmonic vibrations give the ions' part. Against measurements, r²SCAN's electronic permittivity was typically 5% off (HSE06's 2%), at worst 31% high or 66% low, and the top frequency 3%. Across 120 crystals, r²SCAN's static permittivity was typically 4% off below 20, and 21% above. Our DFT code gives the electrons' response and force constants. A repeat uses VASP. Our own scripts take slopes where runs give only forces or Berry phases, impose symmetry and sum rules, find the modes, and apply Gonze and Lee's formulas.", "caveats": ["Our PAW files hold the 4f electrons of Ho in the core, as those of a trivalent ion, so its 4f moments and levels are left out unless a method treats that shell by name."]}, "notes": ["Our DFT code calculated the response to a field and the vibrations at Γ by perturbation theory in HSE06, for the relaxed crystal."], "structure": {"origin_choice": 2, "cell": {"a": 6.882, "c": 5.983}, "sites": [["Ho", "4a", 0, 0.75, 0.125], ["P", "4b", 0, 0.25, 0.375], ["O", "16h", 0, 0.0755, 0.2145]], "relaxed_in": "HSE06", "starting_structure": "a measured one from the Crystallography Open Database"}, "values": {"electronic_permittivity": 3.02, "static_permittivity": 8.5, "refractive_index": 1.737, "birefringence": 0.097, "lowest_optical_vibration_at_Γ_in_cm⁻¹": 127, "highest_vibration_at_Γ_without_the_longitudinal_shift_in_cm⁻¹": 1077, "highest_vibration_at_Γ_with_the_longitudinal_shift_in_cm⁻¹": 1205}, "notes_on_the_results": {"notes": ["Electronic permittivity ε∞, with the ions held: 2.91 in the plane of a and b and 3.25 along c, with a mean of 3.02. Well below the gap and above the vibrations, the mean gives a refractive index of 1.737, and the birefringence is 0.097, with the higher index for a field along c.", "Born charges in e, as means over directions: Ho +3.91, P +3.71 (principal values +3.38, +3.38 and +4.37), O −1.91 (principal values −2.88, −1.80 and −1.05).", "Static permittivity, with the ions free and the cell held: 8.17 in the plane of a and b and 9.19 along c, with a mean of 8.51. Of the 5.49 that the ions add to the mean, 2.73 comes from the vibration at 195 cm⁻¹ (kinetic energy 47% O, 35% Ho and 17% P), 1.61 from that at 266 cm⁻¹ (54% O, 35% Ho and 10% P) and 0.50 from that at 1006 cm⁻¹ (59% O and 41% P). The polar vibrations' mean frequency, weighted by what each adds and taken over inverse squares, is 237 cm⁻¹.", "Optical vibrations at Γ, without the longitudinal shift, run from 127 to 1077 cm⁻¹, and number 33. The lowest one's kinetic energy is 100% O, and the highest one's 60% O and 40% P. With the field that a long polar wave brings, the highest frequency in any direction is 1205 cm⁻¹, and that vibration's kinetic energy is 53% O and 47% P."]}, "run_times": {"this_calculation": ["Our DFT code, HSE06 DFPT Γ-point phonons with their ground state (12 atoms, 4×4×4 k-mesh): 4.1 min on 16 vCPUs (AMD EPYC).", "Our DFT code, HSE06 single point (12 atoms, 3×3×3 k-mesh): 23 s on 16 vCPUs (Intel Xeon).", "Our DFT code, HSE06 DFPT permittivity and Born charges with their ground state (12 atoms, 3×3×3 k-mesh, 4×4×4 k-mesh for the field's response in a reduced basis, 3×3×3 k-mesh for the exact exchange in that response): 7.7 min on 16 vCPUs (Intel Xeon).", "Together these used 3.3 vCPU-hours."]}}